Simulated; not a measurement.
{"formula": "Sr2PtCu3Ge4", "space_group": "P-4m2", "property": "plasma frequency and Fermi velocity", "method": {"name": "r²SCAN", "program": "The DFT code and BoltzTraP2 26.3.1", "known_error": "In our tests on 28 metals, its plasma frequencies missed the measured ones by 13% in the median and were mostly too high, most of all in the magnets Fe and FeSn, at 1.7 and 2.6 times the measured."}, "notes": ["BoltzTraP2 interpolated the bands from 680 irreducible k-points. The sums over the Fermi surface are at 300 K, without spin–orbit coupling. The plasma frequency is Drude's, unscreened. All electrons are taken to have one mean free path λ, which isn't calculated. Correlations that make electrons heavier are left out."], "values": {"plasma_frequency_eV": 5.25, "rms_fermi_velocity_1e5_m_per_s": 6.89, "resistivity_times_mean_free_path_1e-16_ohm_m2": 13.1, "lowest_plasma_frequency_eV": 3.27, "highest_plasma_frequency_eV": 6.0, "resistivity_times_mean_free_path_along_best_axis_1e-16_ohm_m2": 10.3, "resistivity_times_mean_free_path_along_worst_axis_1e-16_ohm_m2": 29.2}, "structure": {"cell": {"a": 4.297, "c": 10.164}, "sites": [["Sr", "2g", 0, 0.5, 0.2515], ["Pt", "1a", 0, 0, 0], ["Cu", "1b", 0.5, 0.5, 0], ["Cu", "2g", 0, 0.5, 0.6266], ["Ge", "1c", 0.5, 0.5, 0.5], ["Ge", "1d", 0, 0, 0.5], ["Ge", "2g", 0, 0.5, 0.872]], "relaxed_in": "r²SCAN", "starting_structure": "a calculated one from the Alexandria database"}, "ground_state": {"method": "r²SCAN", "program": "dft", "energy_above_hull_meV_per_atom": 45, "magnetic_order": "none"}, "notes_on_the_results": {"notes": ["The plasma frequency is 6.00 eV in the ab plane and 3.27 along c, with a root mean square of 5.25. On their own k-mesh, these sums have 0.42 states per eV and atom at the Fermi level.", "The resistivity times λ is 10.3 × 10⁻¹⁶ Ω m² in the ab plane and 29.2 along c, with a harmonic mean of 13.1."]}, "run_times": {"this_property": ["r²SCAN single point with band energies (10 atoms, 256 k-points, bands at 50 k-points): 33 s on 4 vCPUs (AMD EPYC).", "r²SCAN single point with band energies, 6 runs (10 atoms, 256 k-points): from 17 s (bands at 126 k-points) to 39 s (bands at 320 k-points) on 16 vCPUs (AMD EPYC), summing to 2.9 min.", "BoltzTraP2, band interpolation and Boltzmann transport, 4 runs (10 atoms, 5 bands): from 6 s (50 irreducible k-points) to 8 s (276 irreducible k-points) on 4 vCPUs (AMD EPYC), summing to 27 s.", "Together these used 50 vCPU-minutes."]}}